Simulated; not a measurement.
{"case": "Li as an interstitial at the interface of Si₀.₇₅Ge₀.₂₅ on Si(001)", "method": "The results below are calculated by density functional theory, and not measured. Each follows the name of its functional. The learned potential PET-MAD relaxed 140 starting structures. From its lowest, the roomiest holes and displacements of the best, r²SCAN in our DFT code (PAW, 500 eV, Gaussian smearing of 0.1 eV) relaxed 28 to 0.02 eV/Å on a shifted 3×3 k-mesh, and gave the listed sites' values on 7×7. The cell keeps the clean superlattice's size. HSE06, also in our DFT code, ran on the whole cell at r²SCAN's structures. Its value is its difference from r²SCAN on 3×3, added to r²SCAN's. Taking that on 2×2 instead moves the energies and shifts that are given by up to 0.01 eV. Band edges are the bulk crystal's in the same functional, placed in the cell by the potential at its atoms. For the lower density, only each region's lowest site, and any undistorted rival of a distorted one, were relaxed again by r²SCAN in a wider cell, with spin where they had it and values on 4×4. The meshes leave a change of under about 0.03 eV between the densities unresolved. A site has spin only where a moment is given. Nothing has spin–orbit coupling.", "check_against_measurements": "Eight partition energies, of B, P and As between Si or Ge and SiGe and of Be and Zn at junctions on GaAs and InP, were compared with values worked out from measured concentrations, after scaling to the measured alloy where that differed. r²SCAN had the preferred side right in all eight and missed them by 0.05 eV (root mean square), and HSE06 by 0.07 eV, against 0.12 eV for guessing no preference. Arsenic was tested only against Ge, and the values on Si are means over two ordered alloys, of which that with 25% Ge gave P no preference. No measurement tested the segregation energies to the interface itself, the shifts, the offsets, any interstitial, any other dopant or host, or any other sort of junction.", "numerical_checks": "In 13 cases at such junctions, r²SCAN single points in VASP came within 0.02 eV of our DFT code's for one segregation energy each and any shift, and a finer k-mesh moved those by up to 0.02 eV. A longer search found no lower site for that energy. In eight more, with Li, Na, Cu, Br, Tl, Pb, Sc and Cd, r²SCAN in VASP came within 0.03 eV.", "limits": "This is one ordered interface at 0 K, with one dopant atom in each cell. It has no steps, dislocations, vacancies, clusters or second phases, which can dominate a real sample, and nothing tests whether so much of the dopant would dissolve.", "interface": "Calculated figures here are r²SCAN's, unless another method is named. The cell is a coherent (001) superlattice of 27 Å of Si and 28 Å of Si₀.₇₅Ge₀.₂₅, in the diamond structure, at r²SCAN's lattice constant of Si (a = 5.444 Å). The Si₀.₇₅Ge₀.₂₅ is compressed by 0.9% in the plane. The Si₀.₇₅Ge₀.₂₅ is an ordered stand-in for the random alloy, in which every atom has one Ge and three Si neighbours. Its planes come in pairs, alternately of pure Si and half Ge, and it ends at both faces in one plane of pure Si. The atoms and the period were relaxed in r²SCAN from the ideal lattice's sites. No intermixed or stepped interface was tried, and there are no dislocations.", "definitions": "The segregation energy is that of the cell with Li on the lowest site found at the interface, less that with it on the lowest found in one side's interior, both as an interstitial. It is negative where the dopant prefers the interface, which reaches from about 2.7 Å under the boundary to 2.8 Å over it. The boundary is the height at which Si, below, meets Si₀.₇₅Ge₀.₂₅. The energies in sites count from that lowest site at the interface. Every cell is neutral and has one dopant, so in an interior too the dopants form a sheet. Its carriers can pass to the other side, 1 to 2 nm away, so that reference isn't a bulk crystal's at a set Fermi level. The shift is the rise that the dopant gives to the bands of Si₀.₇₅Ge₀.₂₅ against those of Si, from the electrostatic potential at each side's deep atoms, followed along its slope to the boundary. Only one of the cell's two interfaces is doped. An offset is the edge of Si₀.₇₅Ge₀.₂₅ less that of Si. Li was also tried in place of Ge or Si, with DFT only where the potential put that near the lowest. Sites that replace different atoms are compared at the chemical potentials that the crystals Si and Si₃Ge set.", "warnings": ["The alloy is one ordered arrangement. In r²SCAN two such alloys on Si departed from a steady trend with Ge by about 0.1 eV in the conduction offset and 0.06 eV in donors' energies, so smaller values needn't have a random alloy's sign."], "dopant_density_in_1e14_per_cm2": 1.69, "segregation_energy_eV": {"from the interior of Si": {"r2SCAN": -0.06, "HSE06": -0.07}, "from the interior of Si₀.₇₅Ge₀.₂₅": {"r2SCAN": 0.01, "HSE06": 0.01}}, "band_offset_shift_eV": {"r2SCAN": null, "HSE06": null}, "lowest_site_at_the_interface": {"relaxed_in": "r2SCAN", "place": "the interface", "sort": "as an interstitial", "height_over_the_boundary_A": 2.1, "neighbours": "3 Ge at 2.45 to 2.76 Å and 7 Si at 2.46 to 2.81 Å"}, "partition_energy_eV": {"inside Si₀.₇₅Ge₀.₂₅ less inside Si": {"r2SCAN": -0.07, "HSE06": -0.08}}, "band_offsets_eV": {"r2SCAN": {"clean": {"valence": 0.17, "conduction": -0.06}}, "HSE06": {"clean": {"valence": 0.2, "conduction": -0.05}}}, "at_a_lower_density_in_r2SCAN": {"dopant_density_in_1e14_per_cm2": 0.84, "segregation_energy_eV": {"from the interior of Si": -0.08, "from the interior of Si₀.₇₅Ge₀.₂₅": 0.02}, "band_offset_shift_eV": null, "neighbours_at_the_interface": "3 Ge at 2.45 to 2.76 Å and 7 Si at 2.46 to 2.79 Å"}, "sites": [{"relaxed_in": "r2SCAN", "place": "the interior of Si", "sort": "as an interstitial", "height_over_the_boundary_A": -14.3, "neighbours": "10 Si at 2.44 to 2.76 Å", "counts_as_the_interface": false, "energy_eV": {"r2SCAN": 0.06, "HSE06": 0.07}}, {"relaxed_in": "r2SCAN", "place": "the interior of Si", "sort": "as an interstitial", "height_over_the_boundary_A": -12.9, "neighbours": "10 Si at 2.44 to 2.76 Å", "counts_as_the_interface": false, "energy_eV": {"r2SCAN": 0.06}}, {"relaxed_in": "r2SCAN", "place": "the interface", "sort": "as an interstitial", "height_over_the_boundary_A": -2.0, "neighbours": "10 Si at 2.44 to 2.76 Å", "counts_as_the_interface": true, "energy_eV": {"r2SCAN": 0.06}, "band_offset_shift_eV": {"r2SCAN": null}}, {"relaxed_in": "r2SCAN", "place": "the interface", "sort": "as an interstitial", "height_over_the_boundary_A": -0.7, "neighbours": "9 Si at 2.44 to 2.78 Å and 1 Ge at 2.75 Å", "counts_as_the_interface": true, "energy_eV": {"r2SCAN": 0.05}, "band_offset_shift_eV": {"r2SCAN": null}}, {"relaxed_in": "r2SCAN", "place": "the interface", "sort": "as an interstitial", "height_over_the_boundary_A": 0.7, "neighbours": "2 Ge at 2.44 to 2.78 Å and 8 Si at 2.45 to 2.80 Å", "counts_as_the_interface": true, "energy_eV": {"r2SCAN": 0.02, "HSE06": 0.02}, "band_offset_shift_eV": {"r2SCAN": null, "HSE06": null}}, {"relaxed_in": "r2SCAN", "place": "the interface", "sort": "as an interstitial", "height_over_the_boundary_A": 2.1, "neighbours": "3 Ge at 2.45 to 2.76 Å and 7 Si at 2.46 to 2.81 Å", "counts_as_the_interface": true, "energy_eV": {"r2SCAN": 0.0, "HSE06": 0.0}, "band_offset_shift_eV": {"r2SCAN": null, "HSE06": null}}, {"relaxed_in": "r2SCAN", "place": "the interior of Si₀.₇₅Ge₀.₂₅", "sort": "as an interstitial", "height_over_the_boundary_A": 10.4, "neighbours": "3 Ge at 2.45 to 2.81 Å and 7 Si at 2.46 to 2.75 Å", "counts_as_the_interface": false, "energy_eV": {"r2SCAN": -0.01}}, {"relaxed_in": "r2SCAN", "place": "the interior of Si₀.₇₅Ge₀.₂₅", "sort": "as an interstitial", "height_over_the_boundary_A": 14.5, "neighbours": "3 Ge at 2.45 to 2.75 Å and 7 Si at 2.46 to 2.81 Å", "counts_as_the_interface": false, "energy_eV": {"r2SCAN": -0.01, "HSE06": -0.01}}], "change_in_an_electrons_potential_energy": {"about": "In r²SCAN, with the dopant on that lowest site: the median over the other atoms in slices of 4 Å, against the deep atoms of Si.", "height_over_the_boundary_A": [-26, -22, -18, -14, -10, -6, -2, 2, 6, 10, 15, 18, 21, 26], "eV": [0.03, 0.03, 0.03, 0.01, -0.02, -0.09, -0.24, -0.45, -0.25, -0.09, -0.02, 0.01, 0.02, 0.03]}, "why_null": ["For r²SCAN's shift, HSE06's shift, the lower density's shift and a shift in sites: the doped cell has a partly filled band or bent bands, so that the shift depends on where it's read."], "structures": {"about": "Cartesian positions in Å, both relaxed in r²SCAN. The doped one has the lowest site at the interface, and began from PET-MAD's relaxed structure. Atoms count from 1.", "cell": [[7.6995, 0.0, 0.0], [0.0, 7.6995, 0.0], [0.0, 0.0, 54.8742]], "boundary_z": 27.24, "clean": ["Si 3.846 1.933 0.700", "Si -0.004 5.783 0.701", "Si 3.846 5.768 0.700", "Si -0.004 1.918 0.701", "Si 0.004 0.001 2.069", "Si 3.854 3.850 2.068", "Si 3.840 0.001 2.056", "Si -0.010 3.850 2.056", "Si 1.925 0.001 3.429", "Si 5.775 3.850 3.429", "Si 5.769 0.001 3.417", "Si 1.920 3.850 3.417", "Si 1.923 1.928 4.784", "Si 5.772 5.778 4.784", "Si 1.923 5.772 4.784", "Si 5.773 1.923 4.784", "Si 3.848 1.926 6.145", "Si -0.002 5.776 6.145", "Si 3.848 5.774 6.145", "Si -0.002 1.924 6.145", "Si -0.001 0.000 7.507", "Si 3.849 3.850 7.507", "Si 3.847 0.000 7.505", "Si -0.003 3.850 7.505", "Si 1.924 0.000 8.868", "Si 5.773 3.850 8.868", "Si 5.773 0.000 8.866", "Si 1.923 3.850 8.866", "Si 1.923 1.925 10.228", "Si 5.774 5.775 10.228", "Si 1.924 5.774 10.228", "Si 5.773 1.925 10.228", "Si 3.849 1.925 11.589", "Si -0.001 5.775 11.589", "Si 3.849 5.774 11.589", "Si -0.001 1.925 11.589", "Si -0.001 0.000 12.950", "Si 3.849 3.850 12.950", "Si 3.849 0.000 12.950", "Si -0.001 3.850 12.950", "Si 1.924 0.000 14.311", "Si 5.774 3.850 14.311", "Si 5.774 0.000 14.311", "Si 1.924 3.850 14.311", "Si 1.925 1.925 15.672", "Si 5.774 5.775 15.672", "Si 1.924 5.775 15.672", "Si 5.774 1.925 15.671", "Si 3.850 1.925 17.033", "Si 0.000 5.774 17.033", "Si 3.849 5.775 17.033", "Si 0.000 1.926 17.032", "Si 0.000 0.000 18.393", "Si 3.849 3.850 18.392", "Si 3.850 0.000 18.395", "Si 0.001 3.850 18.394", "Si 1.924 0.001 19.754", "Si 5.774 3.850 19.753", "Si 5.776 0.000 19.755", "Si 1.926 3.850 19.755", "Si 1.926 1.924 21.116", "Si 5.776 5.774 21.115", "Si 1.926 5.776 21.115", "Si 5.775 1.927 21.115", "Si 3.851 1.923 22.476", "Si 0.001 5.772 22.476", "Si 3.851 5.778 22.476", "Si 0.001 1.928 22.476", "Si -0.001 0.001 23.831", "Si 3.849 3.851 23.831", "Si 3.854 0.001 23.844", "Si 0.005 3.851 23.844", "Si 1.919 0.001 25.192", "Si 5.769 3.850 25.192", "Si 5.784 0.001 25.205", "Si 1.934 3.850 25.205", "Si 1.928 1.918 26.560", "Si 5.777 5.768 26.560", "Si 1.928 5.782 26.560", "Si 5.777 1.933 26.560", "Si 3.853 1.898 27.918", "Si 0.003 5.748 27.918", "Si 3.853 5.802 27.918", "Si 0.003 1.952 27.918", "Ge -0.027 0.001 29.292", "Ge 3.822 3.850 29.292", "Si 3.879 0.001 29.307", "Si 0.029 3.850 29.307", "Ge 1.944 0.000 30.704", "Ge 5.794 3.849 30.704", "Si 5.760 0.000 30.717", "Si 1.910 3.850 30.717", "Si 1.927 1.941 32.093", "Si 5.776 5.791 32.093", "Si 1.927 5.758 32.093", "Si 5.776 1.908 32.093", "Si 3.851 1.904 33.449", "Si 0.002 5.754 33.448", "Si 3.851 5.795 33.448", "Si 0.002 1.945 33.448", "Ge -0.022 0.000 34.829", "Ge 3.828 3.850 34.829", "Si 3.871 0.000 34.832", "Si 0.022 3.849 34.832", "Ge 1.947 -0.001 36.241", "Ge 5.796 3.849 36.241", "Si 5.756 -0.001 36.242", "Si 1.907 3.849 36.242", "Si 1.925 1.943 37.624", "Si 5.775 5.793 37.624", "Si 1.925 5.755 37.624", "Si 5.775 1.905 37.624", "Si 3.850 1.905 38.979", "Si 0.000 5.754 38.980", "Si 3.850 5.794 38.980", "Si 0.000 1.944 38.980", "Ge -0.022 0.000 40.361", "Ge 3.828 3.849 40.361", "Si 3.869 0.000 40.362", "Si 0.018 3.849 40.363", "Ge 1.946 0.000 41.774", "Ge 5.795 3.850 41.773", "Si 5.754 -0.001 41.772", "Si 1.904 3.850 41.772", "Si 1.923 1.944 43.155", "Si 5.773 5.794 43.155", "Si 1.923 5.755 43.155", "Si 5.773 1.905 43.155", "Si 3.848 1.905 44.511", "Si -0.002 5.756 44.510", "Si 3.848 5.793 44.510", "Si -0.002 1.943 44.511", "Ge -0.023 -0.001 45.893", "Ge 3.827 3.850 45.893", "Si 3.866 -0.001 45.892", "Si 0.017 3.850 45.892", "Ge 1.945 0.000 47.306", "Ge 5.795 3.850 47.306", "Si 5.752 0.000 47.302", "Si 1.901 3.849 47.302", "Si 1.922 1.945 48.687", "Si 5.772 5.795 48.686", "Si 1.922 5.754 48.686", "Si 5.772 1.904 48.686", "Si 3.847 1.909 50.042", "Si -0.003 5.758 50.042", "Si 3.847 5.791 50.042", "Si -0.003 1.941 50.041", "Ge -0.020 0.000 51.430", "Ge 3.830 3.850 51.430", "Si 3.864 0.000 51.417", "Si 0.014 3.850 51.418", "Ge 1.952 0.001 52.843", "Ge 5.801 3.850 52.842", "Si 5.745 0.000 52.828", "Si 1.895 3.850 52.828", "Si 1.921 1.952 54.216", "Si 5.771 5.802 54.217", "Si 1.921 5.748 54.217", "Si 5.771 1.899 54.217"], "doped": ["Si 3.869 1.894 0.709", "Si 0.019 5.744 0.709", "Si 3.869 5.729 0.709", "Si 0.019 1.879 0.709", "Si 0.027 -0.038 2.075", "Si 3.877 3.812 2.075", "Si 3.862 -0.038 2.062", "Si 0.013 3.811 2.062", "Si 1.948 -0.039 3.433", "Si 5.798 3.811 3.433", "Si 5.792 -0.039 3.420", "Si 1.942 3.811 3.420", "Si 1.945 1.889 4.786", "Si 5.795 5.739 4.786", "Si 1.945 5.733 4.786", "Si 5.795 1.883 4.786", "Si 3.870 1.887 6.144", "Si 0.020 5.737 6.144", "Si 3.870 5.735 6.144", "Si 0.020 1.885 6.144", "Si 0.022 -0.039 7.504", "Si 3.872 3.811 7.504", "Si 3.869 -0.039 7.502", "Si 0.020 3.811 7.502", "Si 1.946 -0.039 8.863", "Si 5.796 3.811 8.863", "Si 5.795 -0.039 8.861", "Si 1.945 3.811 8.861", "Si 1.946 1.886 10.221", "Si 5.796 5.736 10.221", "Si 1.946 5.735 10.221", "Si 5.796 1.885 10.221", "Si 3.871 1.886 11.580", "Si 0.021 5.735 11.580", "Si 3.871 5.735 11.580", "Si 0.021 1.885 11.580", "Si 0.022 -0.040 12.938", "Si 3.871 3.810 12.938", "Si 3.871 -0.040 12.938", "Si 0.022 3.810 12.938", "Si 1.947 -0.039 14.298", "Si 5.796 3.811 14.297", "Si 5.796 -0.040 14.297", "Si 1.947 3.810 14.297", "Si 1.947 1.885 15.657", "Si 5.797 5.735 15.656", "Si 1.947 5.735 15.657", "Si 5.797 1.885 15.655", "Si 3.873 1.885 17.015", "Si 0.022 5.735 17.015", "Si 3.872 5.736 17.015", "Si 0.021 1.886 17.015", "Si 0.022 -0.039 18.373", "Si 3.873 3.810 18.373", "Si 3.874 -0.039 18.374", "Si 0.022 3.810 18.375", "Si 1.947 -0.038 19.730", "Si 5.797 3.811 19.734", "Si 5.798 -0.039 19.735", "Si 1.949 3.809 19.731", "Si 1.948 1.885 21.092", "Si 5.798 5.735 21.095", "Si 1.948 5.736 21.086", "Si 5.798 1.887 21.094", "Si 3.872 1.884 22.452", "Si 0.028 5.733 22.449", "Si 3.868 5.739 22.449", "Si 0.024 1.889 22.452", "Si 0.028 -0.040 23.802", "Si 3.865 3.813 23.802", "Si 3.869 -0.040 23.815", "Si 0.033 3.812 23.815", "Si 1.942 -0.043 25.175", "Si 5.792 3.834 25.151", "Si 5.805 -0.062 25.163", "Si 1.956 3.817 25.186", "Si 1.950 1.881 26.539", "Si 5.800 5.729 26.551", "Si 1.950 5.743 26.546", "Si 5.799 1.892 26.475", "Si 3.931 1.857 27.875", "Si 0.030 5.709 27.900", "Si 3.871 5.766 27.900", "Si -0.031 1.920 27.874", "Ge -0.024 -0.054 29.295", "Ge 3.863 3.829 29.297", "Si 3.920 -0.053 29.310", "Si 0.035 3.829 29.311", "Ge 1.972 -0.104 30.771", "Ge 5.820 3.806 30.739", "Si 5.780 -0.034 30.748", "Si 1.928 3.864 30.773", "Si 1.949 1.905 32.134", "Si 5.800 5.755 32.118", "Si 1.950 5.710 32.199", "Si 5.799 1.867 32.125", "Si 3.879 1.866 33.479", "Si 0.000 5.716 33.502", "Si 3.899 5.756 33.503", "Si 0.019 1.908 33.480", "Ge 0.000 -0.031 34.871", "Ge 3.853 3.804 34.872", "Si 3.896 -0.032 34.872", "Si 0.044 3.805 34.873", "Ge 1.972 -0.038 36.281", "Ge 5.822 3.807 36.286", "Si 5.778 -0.034 36.285", "Si 1.928 3.811 36.281", "Si 1.949 1.906 37.661", "Si 5.798 5.756 37.659", "Si 1.949 5.716 37.660", "Si 5.799 1.867 37.668", "Si 3.872 1.868 39.016", "Si 0.023 5.717 39.012", "Si 3.873 5.756 39.013", "Si 0.025 1.906 39.016", "Ge 0.002 -0.039 40.395", "Ge 3.851 3.813 40.395", "Si 3.892 -0.039 40.395", "Si 0.043 3.813 40.395", "Ge 1.970 -0.039 41.805", "Ge 5.820 3.812 41.805", "Si 5.777 -0.038 41.803", "Si 1.927 3.813 41.804", "Si 1.947 1.907 43.183", "Si 5.797 5.757 43.184", "Si 1.947 5.717 43.185", "Si 5.797 1.867 43.183", "Si 3.872 1.868 44.536", "Si 0.022 5.718 44.537", "Si 3.872 5.756 44.537", "Si 0.022 1.906 44.536", "Ge 0.001 -0.037 45.918", "Ge 3.851 3.812 45.918", "Si 3.891 -0.037 45.916", "Si 0.041 3.812 45.916", "Ge 1.969 -0.037 47.328", "Ge 5.819 3.812 47.328", "Si 5.775 -0.037 47.324", "Si 1.926 3.812 47.324", "Si 1.946 1.908 48.706", "Si 5.795 5.758 48.705", "Si 1.946 5.716 48.705", "Si 5.796 1.867 48.706", "Si 3.870 1.871 50.059", "Si 0.021 5.721 50.059", "Si 3.871 5.753 50.059", "Si 0.021 1.903 50.059", "Ge 0.003 -0.038 51.446", "Ge 3.853 3.812 51.446", "Si 3.887 -0.038 51.432", "Si 0.037 3.812 51.432", "Ge 1.975 -0.038 52.855", "Ge 5.824 3.812 52.855", "Si 5.768 -0.038 52.840", "Si 1.918 3.812 52.840", "Si 1.944 1.914 54.227", "Si 5.793 5.763 54.227", "Si 1.944 5.710 54.227", "Si 5.793 1.860 54.227", "Li 1.948 1.871 29.328"]}, "run_times": ["r²SCAN relaxation in our DFT code, 33 runs (160 to 321 atoms): 84 to 434 s each on 16 vCPUs (AMD EPYC, Intel Xeon).", "search of the dopant's sites with the learned potential PET-MAD (160 atoms): 260 s on 16 vCPUs (Intel Xeon).", "r²SCAN single point in our DFT code, 26 runs (160 to 161 atoms): 25 to 326 s each on 16 vCPUs (AMD EPYC, Intel Xeon).", "run in our DFT code that needed a larger machine (160 atoms): 154 s on 16 vCPUs (AMD EPYC).", "HSE06 single point in our DFT code (160 atoms): 221 s on 60 vCPUs (Intel Xeon).", "HSE06 single point in our DFT code, 4 runs (161 atoms): 129 to 141 s each on 32 vCPUs (AMD EPYC).", "HSE06 single point in our DFT code, 5 runs (160 to 161 atoms): 102 to 142 s each on 16 vCPUs (AMD EPYC).", "r²SCAN single point in our DFT code (320 atoms): 322 s on 60 vCPUs (Intel Xeon).", "r²SCAN single point in our DFT code, 3 runs (321 atoms): 286 to 302 s each on 32 vCPUs (AMD EPYC).", "r²SCAN band edges of a bulk crystal in our DFT code, 4 runs (2 to 8 atoms): 4 to 18 s each on 16 vCPUs (AMD EPYC).", "HSE06 band edges of a bulk crystal in our DFT code, 2 runs (2 to 8 atoms): 6 to 17 s each on 16 vCPUs (AMD EPYC)."]}